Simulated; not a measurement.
{"formula": "Zn2TeSe", "space_group": "P3m1", "property": "point defect", "of": {"defect": "Te on Zn's site", "site": ["Zn", "1b", "1/3", "2/3", 0.4679]}, "method": {"name": "r²SCAN+rVV10 supercell at one k-point, searched from several starting structures in PBEsol, corrected for its size, and set against HSE06's band edges", "program": "VASP 6.6.1, with our DFT code for the band edges and the permittivity, and pydefect 0.10.1 for the correction"}, "notes": ["Charges from +4 to −2 were calculated, in a supercell of 48 atoms whose images lie 10.7 Å apart. There, at one mean-value k-point, away from Γ, VASP relaxed 30 defect structures with PBEsol, and then, with r²SCAN+rVV10, the best at each charge that the defect held. A relaxation stops, often at its first step in the second functional, once it is predicted to gain under 4 meV more in the first or 8 meV in the second, and that gain is counted. One that runs out of steps may have up to 50 meV left. The size correction (after Kumagai and Oba) uses a static permittivity of 9.7 to 10.1 by axis. Of two sites it is on the one that is lowest at a charge of +4, by 0.20 eV in PBEsol. Its other charges were started only there, and on another site its levels may differ.", "The remaining notes are on the crystal's structure and ground state.", "Without spin–orbit coupling, a narrow gap in r²SCAN+rVV10 of a compound of Sb, Te, Hg or Tl can be too wide as well as too narrow.", "With spin–orbit coupling a gap in r²SCAN+rVV10 is usually too narrow, so it needn't be nearer the real one than the gap without."], "caution": "Some of these results are doubtful; see the notes after them.", "structure": {"cell": {"a": 4.139, "c": 6.809}, "sites": [["Zn", "1a", 0, 0, 0], ["Zn", "1b", "1/3", "2/3", 0.4679], ["Te", "1a", 0, 0, 0.613], ["Se", "1b", "1/3", "2/3", 0.1092]], "relaxed_in": "r²SCAN+rVV10", "starting_structure": "a calculated one from the Alexandria database"}, "values": {"host_band_gap_eV": 1.5, "stable_charges": [2, 1, 0, -1, -2], "transition_levels": [{"charges": "+2/+1", "above_valence_band_eV": 0.16, "below_conduction_band_eV": 1.34}, {"charges": "+1/0", "above_valence_band_eV": 0.58, "below_conduction_band_eV": 0.92}, {"charges": "0/-1", "above_valence_band_eV": 1.0, "below_conduction_band_eV": 0.5}, {"charges": "-1/-2", "above_valence_band_eV": 1.14, "below_conduction_band_eV": 0.36}], "formation_energy_with_fermi_level_at_valence_band_top_eV": {"+2": 1.63, "+1": 1.79, "0": 2.37, "-1": 3.37, "-2": 4.51}, "formation_energy_with_fermi_level_in_mid_gap_eV": 2.37, "growth_for_these_energies": {"favours_the_defect": "most", "chemical_potentials_from_elements_at_0_K_eV": {"Te": 0.0, "Zn": -1.07}, "in_equilibrium_with": ["the phases into which the crystal would decompose, in its place", "elemental Te", "solid ZnTe from the Materials Project"]}, "opposite_growth": {"chemical_potentials_from_elements_at_0_K_eV": {"Te": -1.07, "Zn": 0.0}, "in_equilibrium_with": ["the phases into which the crystal would decompose, in its place", "elemental Zn", "solid ZnTe from the Materials Project"], "adds_to_formation_energy_eV": 2.14}, "unpaired_electrons": {"+2": 0, "+1": 1, "0": 0, "-1": 1, "-2": 0}, "capture_of_a_carrier": {"charge_before": 1, "captures": "electron", "zero_phonon_line_eV": 0.92, "relaxation_energy_eV": 0.36, "mean_phonon_energy_meV": 18, "huang_rhys_factor": 20.3, "classical_barrier_to_nonradiative_capture_eV": 0.22, "emission_peak_if_radiative_eV": 0.56, "emission_width_at_300_K_eV": 0.33}}, "ground_state": {"method": "r²SCAN+rVV10", "program": "our DFT code", "energy_above_hull_meV_per_atom": 36, "magnetic_order": "none"}, "notes_on_the_results": {"notes": ["Aligned by the mean electrostatic potential, HSE06's valence-band top lies 0.26 eV below r²SCAN+rVV10's, and its conduction-band bottom 0.26 eV above r²SCAN+rVV10's, whose gap is 0.99 eV with the supercell's settings. These values leave out spin–orbit coupling, which narrows the ground state's gap by 0.26 eV. Unless it is said below, a deep level stays put while those edges move, so its depth changes by that edge's shift.", "At a charge of +2, it has 3 Te at 2.82 Å and 1 Se at 2.87 Å, where Zn had 1 Se at 2.44 Å and 3 Te at 2.59 Å. At a charge of +1, with one unpaired electron and 81% of the atoms' spin on two Te, it has 1 Se at 2.79 Å and 3 Te at 2.82 to 3.23 Å, where Zn had 1 Se at 2.44 Å and 3 Te at 2.59 Å, and lies 0.7 Å off the site. At a charge of 0, it has 1 Se at 2.76 Å and 3 Te at 2.82 to 3.49 Å, where Zn had 1 Se at 2.44 Å and 3 Te at 2.59 Å, and lies 1.0 Å off the site. At a charge of −1, with one unpaired electron and 60% of the atoms' spin on two Te, it has 1 Se at 2.57 Å, 1 Zn at 2.61 Å and 1 Te at 2.99 Å, where Zn had 1 Se at 2.44 Å and 3 Te at 2.59 Å (of which 2 Te are now 3.46 Å away), and lies 1.5 Å off the site, and one Se atom has moved 1.2 Å away from the defect's site. At a charge of −2, it has 1 Zn at 2.55 Å, 1 Se at 2.58 Å and 1 Te at 3.06 Å, where Zn had 1 Se at 2.44 Å and 3 Te at 2.59 Å (of which 2 Te are now 3.54 to 3.63 Å away), and lies 1.7 Å off the site, and one Se atom has moved 1.4 Å away from the defect's site.", "These energies put the crystal 36 meV per atom above its competing phases of other formulas, so it is taken as level with them, which narrows the chemical potentials' range or fixes them.", "At a charge of +1 the defect can capture an electron from the conduction-band bottom, which frees 0.92 eV. The atoms then move, by 4.8 amu^½ Å in mass-weighted distance, and give 0.36 eV to phonons, so the emission peaks at 0.56 eV. Of that relaxation, 0.07 eV is the correction for the cell's size, mostly for the ions' polarisation beyond it. The motion and its forces are only those within the cell. By the forces that set off that motion, the phonons' mean energy is 18 meV, and so the Huang–Rhys factor is 20. That makes the band 0.19 eV wide at half its height in the cold, and 0.33 eV at 300 K. The two states' parabolas cross 0.22 eV up, which is the classical barrier to capture without light. Any error in HSE06's gap passes into these energies. Stiff modes rule the phonons' mean energy, so the Huang–Rhys factor is a lower bound. In our tests in GaN, this method's emission peaks were 0.15 to 0.9 eV too low.", "That near the valence-band top, and at so high a charge, (+2/+1) may not lie in the gap at all, given the error of the correction for the cell's size.", "The level (+2/+1) lies inside r²SCAN's own valence band, and would leave the gap if it moved with that edge to HSE06's. The charge −1 is stable by only 0.07 eV, which is within this method's error, so it may not be stable at all. Only the nearest neighbours are listed, so longer bonds may be left out.", "The remaining notes are on the crystal's structure and ground state.", "Another structure of this formula, one from Alexandria in space group I-42d, lies 22 meV per atom below the crystal."], "on_the_method": {"known_error": "This sort of defect wasn't checked systematically, but donors' levels deeper than 0.1 eV were 0.4 eV from measured ones on average, and anion vacancies' 0.6 eV; formation energies were 0.5 eV off for Schottky and Frenkel pairs, nearly all in halides, and a like calculation of neutral oxygen vacancies was 0.8 eV off."}}, "run_times": {"this_property": ["Our DFT code, r²SCAN single point, 2 runs (4 atoms): 5 s (144 k-points) and 7 s (450 k-points) on 4 vCPUs (AMD EPYC).", "Our DFT code, r²SCAN single point with band energies, 2 runs (4 atoms, 144 k-points): 5 s (bands at 4 k-points) and 9 s (bands at 82 k-points) on 4 vCPUs (AMD EPYC).", "Our DFT code, HSE06 single point (4 atoms, 196 k-points): 19 s on 16 vCPUs (AMD EPYC).", "Our DFT code, r²SCAN single point with band energies (4 atoms, 240 k-points, bands at 4 k-points): 5 s on 4 vCPUs (AMD EPYC).", "Our DFT code, r²SCAN DFPT Γ-point phonons, permittivity and Born charges with their ground state (4 atoms, 288 k-points, 972-point k-mesh for the density and further k-points of its own for the field's response): 25 s on 16 vCPUs (AMD EPYC).", "pydefect, finite-size charge corrections, 29 runs: 2 to 3 s each on 4 vCPUs (AMD EPYC), summing to 59 s.", "Its runs, timed or not, include those on the perfect crystal, and any on an element, but not those behind its hull of competing phases."]}}